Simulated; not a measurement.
{"formula": "KNa(BH4)2", "space_group": "R-3m", "property": "refractive index and optical absorption", "method": {"name": "r²SCAN by independent particles, moved to HSE06's gap, without excitons, local fields, phonons or spin–orbit coupling", "program": "dft", "known_error": "In our tests on 54 crystals with direct gaps over 1.2 eV, it missed the refractive index measured below the gap by 3% on average, while Abbe numbers were about a quarter too high, and absorption near the edge was often only half the measured."}, "notes": ["The onsets share the error of HSE06's gap. In our tests on 19 crystals other than halides to which it gave over 6 eV, HSE06 missed the measured gap, mostly an edge of absorption, by 0.65 eV on average, and was usually too narrow.", "Coordinates of k are in the reciprocal axes of the conventional cell.", "The remaining notes are on the crystal's structure and ground state.", "The gap in r²SCAN is typically 20 to 30% too narrow, by our tests."], "caution": "The crystal's structure or ground state is in some doubt; see the notes after the results.", "values": {"refractive_index_at_long_wavelengths": 1.55, "electronic_permittivity": 2.39, "refractive_index_at_589_nm": 1.56, "refractive_index_at_589_nm_by_polarisation": {"across c": 1.57, "along c": 1.56}, "birefringence_at_long_wavelengths": 0.009, "birefringence_at_589_nm": 0.01, "abbe_number": 49, "onset_of_direct_absorption_at_1_per_μm_eV": 7.9, "onset_above_band_gap_eV": 0.22, "onset_of_direct_absorption_at_10_per_μm_eV": 8.04, "direct_absorption_at_589_nm_per_μm": 0, "efficiency_of_an_ideal_solar_cell_0.5_μm_thick_by_direct_absorption_percent": 0.0}, "structure": {"cell": {"a": 4.587, "c": 20.235}, "sites": [["K", "3a", 0, 0, 0], ["Na", "3b", 0, 0, 0.5], ["B", "6c", 0, 0, 0.2384], ["H", "6c", 0, 0, 0.1782], ["H", "18h", 0.1447, 0.8553, 0.2592]], "relaxed_in": "r²SCAN", "starting_structure": "a calculated one from the Materials Project"}, "ground_state": {"method": "r²SCAN", "program": "dft", "energy_above_hull_meV_per_atom": 1, "magnetic_order": "none"}, "notes_on_the_results": {"notes": ["Every transition is moved up by 0.84 eV, which makes the least direct gap 7.90 eV, as in HSE06. The band gap in HSE06 is 7.68 eV, and without phonons nothing is absorbed between the two.", "The transition across r²SCAN's least direct gap, at a point near k = (0, 0.31, 1.38), is weak: its Kane energy 2|p|²/m is 0.80 eV, as a mean over polarisations (0.87 across c and 0.67 along c). The first transition at that point whose mean Kane energy is 1 eV or more lies 0.49 eV higher.", "Up to 15 eV, the mean ε₂, smoothed by 0.1 eV, has peaks of 5.1 at 9.1 eV, 3.8 at 10.3 eV and 4.2 at 11.3 eV.", "The remaining notes are on the crystal's structure and ground state.", "Only estimates put some other structures of this formula higher, so one may still be lower. They rest on stored DFT results in the DFT code's r²SCAN+rVV10, shifted by a fit to the scale of the DFT code's r²SCAN. Only the shift depends on structures that a learned potential relaxed."]}, "run_times": {"this_property": ["HSE06 single point with band energies (12 atoms, 49 k-points, bands at 7 k-points): 5 s on 16 vCPUs (Intel Xeon).", "r²SCAN single point with independent-particle optics (12 atoms, 196 k-points, 50 bands, k·p interpolation between the k-points): 21 s on 4 vCPUs (Intel Xeon).", "r²SCAN single point with independent-particle optics (12 atoms, 196 k-points, 1 k-point for the optics, 24 empty bands): 8 s on 4 vCPUs (Intel Xeon).", "Together these used 3.3 vCPU-minutes."]}}